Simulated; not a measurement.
{"material": "amorphous SiO₂/largely crystalline HfO₂ with an oxide layer of 50% Nb and 50% Ta", "family": "dipole layers between amorphous silica and largely crystalline hafnia", "design": {"dopant": "Nb", "codopant": "Ta", "share": 50}, "added_cations_1e14_per_cm2": {"Nb": 3.63, "Ta": 3.63}, "method": "Learned potentials made this structure. NEP89 quenched the two films, and PET-MAD relaxed them, and then, with every mass set to 25 u, melted the middle of the stack at 5000 K, held it at 3200 K for 4.5 ps, cooled it to 1400 K in 9 ps and then to 100 K, and relaxed it. r²SCAN at 500 eV (PAW, Γ point, dipole correction) then relaxed it for up to 12 steps, towards 0.12 eV/Å. Atoms tagged 0 stayed where the potentials put them, and those tagged 2 moved as one body. The undoped stacks' and crystalline oxides' values were calculated beforehand in the DFT code, with the same PAW files. A threshold shift is the vacuum step of a blank, which is the same stack with a layer of HfO₂, less this stack's.", "check_against_measurements": "This method missed its check: for six elements, differences between mean shifts were 0.32 V off, where 0.25 was allowed and predicting no change gives 0.44. That supports a large change's direction, and not its size. The other quantities are unchecked. No measured shift was compared for Nb.", "limits": "There is no silicon channel, gate metal or fixed charge, and the layer was put at the interface by hand. The potentials have no explicit long-range electrostatics. PET-MAD's energies favour large dipoles more than r²SCAN's do, so it probably exaggerates differences between layers. The slab's free faces can set its gap. The melt's height is fixed by an assumed volume for each oxide, which the added thickness mostly repeats.", "note": "This is one small glass. Its step scatters from glass to glass by 0.6 to 1.2 V, depending on the layer, so only the mean of many is a prediction. A state's shares are as the DFT code divides it among the atoms, and another division would give other shares.", "zero_of_the_shifts": "The blank only adds HfO₂ to HfO₂, which should shift nothing, yet its vacuum step lies 0.26 ± 0.05 V from that of the stack with no layer, for an unknown cause. So the zero of these shifts is unsure by about that much, and those from the blank were mostly more negative than the measured ones. This layer's mean shift is negative from the blank and positive from the stack with no layer, so the calculation doesn't show which way it moves a threshold.", "threshold_shift_of_all_cells_V": {"mean": -0.201, "standard_error": 0.067, "cells": 128, "mean_from_the_stack_with_no_layer": 0.063}, "r2SCAN": {"vacuum_step_hafnia_less_silica_eV": -0.747, "slab_gap_eV": 3.55, "highest_filled_state_shares": {"O": 0.95, "Si": 0.0, "Hf": 0.05, "Ta": 0.0, "Nb": 0.0}, "lowest_empty_state_shares": {"O": 0.32, "Si": 0.01, "Hf": 0.03, "Ta": 0.11, "Nb": 0.53}, "threshold_shift_V": -0.681, "largest_force_left_eV_per_angstrom": 0.882, "dopants": {"Nb": {"effective_coordination_number": 4.29, "oxygen_bond_angstrom": 1.893, "share_of_its_oxygens_on_Si": 0.11, "share_of_its_oxygens_on_Hf": 0.67}, "Ta": {"effective_coordination_number": 5.05, "oxygen_bond_angstrom": 1.93, "share_of_its_oxygens_on_Si": 0.3, "share_of_its_oxygens_on_Hf": 0.45}}, "Si_O_Si_bridges": 43, "oxygens_on_one_Si": 10, "O_O_bonds": 0}, "structure_from_the_learned_potentials": {"cell_angstrom": [10.5, 10.5, 30.0], "elements": "O Si Si Si O O O Si O O O Si Si O Si O Si Si Si O Si O O Si O O O Si Si O O O O O Si O O Si O O Si O O O O Si O O Si O O O O Si O Si O O O Si Si O O Si O O O O O O O O O O O O O O O Hf O O O Hf O O O Hf O O Hf O Hf O O O O Hf O O O Hf O O Hf O O Hf Hf Hf O O O Hf O Hf O O O O O Hf Hf Hf Hf O O O Hf Hf O O Hf O O O Hf Hf Hf O Hf O O O O O O O O O O Ta O O O Ta O O O O Nb O O Nb Ta O Nb Ta O O Nb O", "tags": "0011110000011011100100011010011000111010011111001101010011111000110111101221211111121212122121112112222112212112212122121212211112221222112122211111111111111111111111111111", "positions_angstrom": [[3.377, 3.662, 5.995], [4.443, 4.417, 6.979], [7.273, 6.707, 9.057], [10.178, 10.429, 15.252], [7.748, 7.172, 12.407], [4.397, 7.568, 12.588], [4.053, 10.207, 8.443], [3.452, 9.07, 7.441], [10.32, 10.194, 5.808], [0.429, 7.787, 7.092], [9.6, 4.135, 7.306], [3.822, 1.333, 13.2], [5.187, 10.25, 9.575], [0.727, 4.237, 5.351], [4.458, 5.964, 12.354], [5.222, 3.577, 10.75], [0.8, 7.904, 11.518], [1.226, 7.245, 8.44], [0.24, 4.218, 8.425], [3.948, 10.199, 13.083], [5.361, 7.169, 6.923], [0.87, 9.965, 8.263], [9.397, 2.346, 5.318], [7.899, 9.462, 9.832], [0.872, 1.271, 10.063], [4.699, 8.564, 6.536], [7.7, 2.54, 11.172], [9.644, 3.925, 5.719], [10.428, 0.563, 8.938], [2.17, 8.734, 11.809], [9.117, 10.45, 9.582], [4.219, 6.012, 6.856], [7.773, 5.666, 7.951], [6.551, 6.678, 5.931], [1.44, 2.295, 11.205], [3.8, 5.584, 10.898], [9.846, 3.828, 9.754], [0.819, 9.331, 6.763], [3.321, 0.874, 19.348], [2.749, 7.837, 8.278], [1.814, 3.294, 6.198], [8.271, 7.917, 9.489], [2.476, 1.689, 12.31], [9.374, 9.956, 16.593], [5.963, 5.368, 12.615], [3.754, 8.961, 12.052], [6.019, 4.172, 6.586], [0.948, 5.666, 8.536], [6.034, 2.278, 11.221], [5.539, 1.208, 10.124], [9.992, 1.498, 7.685], [7.502, 9.77, 11.401], [1.41, 1.772, 5.787], [3.845, 4.123, 10.111], [2.364, 9.515, 6.312], [7.235, 5.285, 6.441], [4.61, 9.292, 10.73], [2.402, 3.42, 10.471], [0.714, 7.701, 9.919], [9.152, 3.417, 11.201], [7.361, 5.718, 11.887], [4.112, 3.984, 8.503], [5.928, 7.349, 8.451], [10.37, 1.303, 6.104], [6.987, 5.789, 10.329], [0.016, 2.805, 11.912], [1.483, 3.366, 7.796], [6.61, 9.803, 8.944], [3.682, 1.834, 14.73], [8.655, 4.73, 12.054], [3.675, 5.32, 13.633], [8.346, 4.826, 5.325], [7.258, 9.815, 19.613], [3.399, 5.313, 22.865], [10.398, 0.062, 22.862], [1.756, 9.08, 20.549], [6.897, 7.84, 22.675], [9.913, 9.056, 19.282], [1.996, 9.45, 17.86], [3.467, 2.692, 20.436], [7.168, 7.256, 18.979], [3.054, 6.584, 18.862], [3.244, 3.459, 18.491], [10.399, 3.839, 24.251], [1.704, 6.551, 21.081], [8.647, 2.546, 24.622], [5.153, 3.769, 16.331], [1.648, 1.176, 23.144], [6.504, 9.592, 17.225], [5.147, 7.798, 24.63], [3.399, 3.838, 24.247], [8.75, 7.022, 17.175], [5.15, 1.175, 23.145], [5.994, 6.319, 15.545], [0.171, 1.267, 19.011], [8.641, 3.992, 20.106], [3.397, 2.587, 22.661], [7.061, 2.836, 16.704], [5.335, 1.275, 20.874], [1.652, 4.986, 24.681], [3.398, 0.06, 22.859], [8.648, 6.431, 23.162], [1.647, 2.545, 24.615], [1.542, 1.336, 21.068], [2.39, 8.628, 16.121], [8.648, 10.242, 24.678], [10.399, 5.315, 22.869], [8.565, 5.772, 19.055], [10.397, 9.095, 24.257], [0.067, 7.73, 20.593], [1.606, 3.808, 20.508], [5.148, 2.544, 24.617], [10.391, 2.591, 22.663], [8.41, 8.933, 17.975], [5.149, 4.984, 24.68], [10.304, 2.539, 20.53], [10.389, 7.842, 22.676], [8.646, 7.799, 24.637], [1.105, 9.688, 15.1], [6.897, 2.588, 22.662], [2.732, 4.25, 15.977], [8.648, 1.178, 23.147], [6.606, 8.148, 20.597], [5.15, 6.427, 23.158], [6.9, 3.838, 24.25], [0.49, 4.179, 17.754], [7.476, 4.8, 17.62], [8.623, 1.564, 21.07], [3.406, 7.645, 20.46], [3.398, 9.094, 24.254], [6.9, 5.314, 22.867], [1.649, 10.241, 24.675], [6.888, 2.825, 20.535], [5.147, 10.24, 24.676], [1.646, 7.799, 24.629], [8.65, 4.986, 24.682], [1.784, 5.06, 18.972], [5.489, 0.306, 19.02], [6.898, 9.093, 24.256], [0.014, 6.246, 19.2], [1.648, 6.428, 23.159], [6.899, 0.06, 22.862], [3.396, 7.838, 22.673], [8.644, 6.883, 20.982], [6.654, 1.302, 15.428], [5.293, 1.863, 12.624], [9.198, 10.045, 14.02], [8.96, 6.616, 14.562], [0.178, 4.308, 14.871], [0.816, 6.518, 12.437], [10.405, 1.507, 15.062], [0.176, 2.96, 16.292], [1.129, 7.04, 15.354], [6.746, 9.134, 14.213], [5.144, 3.782, 20.574], [3.529, 2.509, 16.638], [7.745, 4.134, 15.209], [9.958, 8.645, 12.014], [4.813, 9.053, 19.904], [1.748, 1.907, 16.821], [1.58, 0.071, 19.328], [9.023, 2.558, 17.01], [4.702, 1.123, 17.235], [4.16, 5.361, 15.485], [7.712, 5.831, 15.928], [4.102, 9.49, 15.637], [0.201, 6.054, 14.209], [8.232, 8.918, 12.899], [6.706, 2.047, 18.664], [3.51, 6.876, 16.19], [5.864, 10.121, 15.562], [5.141, 6.77, 21.071]]}, "structure_after_r2SCAN": {"cell_angstrom": [10.5, 10.5, 30.0], "elements": "O Si Si Si O O O Si O O O Si Si O Si O Si Si Si O Si O O Si O O O Si Si O O O O O Si O O Si O O Si O O O O Si O O Si O O O O Si O Si O O O Si Si O O Si O O O O O O O O O O O O O O O Hf O O O Hf O O O Hf O O Hf O Hf O O O O Hf O O O Hf O O Hf O O Hf Hf Hf O O O Hf O Hf O O O O O Hf Hf Hf Hf O O O Hf Hf O O Hf O O O Hf Hf Hf O Hf O O O O O O O O O O Ta O O O Ta O O O O Nb O O Nb Ta O Nb Ta O O Nb O", "tags": "0011110000011011100100011010011000111010011111001101010011111000110111101221211111121212122121112112222112212112212122121212211112221222112122211111111111111111111111111111", "positions_angstrom": [[3.377, 3.662, 5.995], [4.443, 4.417, 6.979], [7.302, 6.74, 9.037], [10.529, 10.115, 15.113], [7.93, 7.0, 12.714], [4.425, 7.502, 12.619], [4.053, 10.207, 8.443], [3.452, 9.07, 7.441], [10.32, 10.194, 5.808], [0.429, 7.787, 7.092], [9.6, 4.135, 7.306], [3.939, 1.296, 13.15], [5.22, 10.193, 9.546], [0.727, 4.237, 5.351], [4.498, 5.89, 12.414], [5.346, 3.551, 10.645], [0.971, 7.786, 11.507], [1.226, 7.245, 8.44], [0.24, 4.218, 8.425], [4.075, 10.178, 12.952], [5.361, 7.169, 6.923], [0.87, 9.965, 8.263], [9.397, 2.346, 5.318], [7.94, 9.442, 9.784], [0.906, 1.249, 10.056], [4.699, 8.564, 6.536], [7.771, 2.427, 11.1], [9.644, 3.925, 5.719], [10.428, 0.563, 8.938], [2.281, 8.72, 11.717], [9.128, 10.482, 9.62], [4.219, 6.012, 6.856], [7.773, 5.666, 7.951], [6.551, 6.678, 5.931], [1.505, 2.245, 11.21], [3.839, 5.496, 10.968], [9.879, 3.783, 9.743], [0.819, 9.331, 6.763], [3.928, 0.543, 19.28], [2.749, 7.837, 8.278], [1.814, 3.294, 6.198], [8.358, 7.943, 9.331], [2.552, 1.657, 12.316], [9.778, 9.606, 16.461], [6.012, 5.301, 12.613], [3.86, 8.897, 11.993], [6.019, 4.172, 6.586], [0.948, 5.666, 8.536], [6.107, 2.236, 11.166], [5.519, 1.139, 10.143], [9.992, 1.498, 7.685], [7.557, 9.577, 11.371], [1.41, 1.772, 5.787], [3.908, 4.077, 10.118], [2.364, 9.515, 6.312], [7.235, 5.285, 6.441], [4.734, 9.137, 10.658], [2.476, 3.355, 10.471], [0.745, 7.677, 9.917], [9.196, 3.337, 11.175], [7.434, 5.691, 11.944], [4.112, 3.984, 8.503], [5.928, 7.349, 8.451], [10.37, 1.303, 6.104], [7.053, 5.976, 10.409], [0.075, 2.768, 11.899], [1.483, 3.366, 7.796], [6.657, 9.82, 8.899], [3.887, 1.825, 14.676], [8.656, 4.626, 12.0], [3.778, 5.238, 13.743], [8.346, 4.826, 5.325], [7.796, 9.489, 19.571], [4.008, 4.974, 22.794], [11.007, -0.277, 22.79], [2.357, 8.727, 20.372], [7.507, 7.501, 22.603], [10.41, 8.682, 19.193], [2.454, 9.274, 17.664], [4.083, 2.373, 20.407], [7.793, 6.926, 18.902], [3.628, 6.176, 18.777], [3.913, 3.092, 18.489], [11.008, 3.5, 24.179], [2.297, 6.246, 21.035], [9.256, 2.206, 24.551], [5.647, 3.543, 16.135], [2.258, 0.836, 23.073], [6.906, 9.344, 17.216], [5.757, 7.458, 24.559], [4.008, 3.498, 24.176], [9.34, 6.706, 17.094], [5.759, 0.835, 23.073], [6.58, 5.988, 15.448], [0.744, 0.937, 18.952], [9.228, 3.656, 20.023], [4.006, 2.247, 22.59], [7.574, 2.557, 16.67], [5.922, 0.932, 20.828], [2.262, 4.646, 24.61], [4.008, -0.28, 22.787], [9.258, 6.092, 23.09], [2.257, 2.206, 24.544], [2.149, 1.014, 20.993], [2.818, 8.469, 15.94], [9.258, 9.902, 24.607], [11.008, 4.976, 22.798], [9.243, 5.435, 18.96], [11.007, 8.755, 24.186], [0.668, 7.405, 20.508], [2.188, 3.488, 20.315], [5.758, 2.205, 24.545], [11.0, 2.251, 22.592], [8.905, 8.61, 17.93], [5.758, 4.645, 24.609], [10.897, 2.234, 20.447], [10.999, 7.502, 22.604], [9.255, 7.459, 24.565], [1.382, 9.266, 14.842], [7.506, 2.249, 22.591], [3.288, 4.421, 16.51], [9.257, 0.839, 23.076], [7.187, 7.788, 20.523], [5.76, 6.087, 23.087], [7.509, 3.498, 24.178], [0.717, 3.864, 17.758], [8.03, 4.493, 17.559], [9.231, 1.244, 20.995], [4.006, 7.237, 20.37], [4.008, 8.754, 24.182], [7.51, 4.974, 22.795], [2.259, 9.901, 24.604], [7.499, 2.485, 20.476], [5.757, 9.901, 24.605], [2.255, 7.459, 24.557], [9.26, 4.647, 24.611], [2.36, 4.656, 18.687], [6.035, -0.03, 18.966], [7.508, 8.753, 24.185], [0.675, 5.971, 19.094], [2.258, 6.088, 23.087], [7.509, -0.279, 22.79], [4.005, 7.499, 22.602], [9.261, 6.504, 20.889], [7.088, 1.115, 15.316], [5.381, 1.887, 12.582], [9.426, 9.973, 13.922], [9.632, 6.176, 14.535], [0.896, 3.946, 14.798], [1.183, 6.39, 12.365], [10.924, 1.17, 15.023], [0.598, 2.634, 16.233], [1.761, 6.693, 15.364], [7.004, 8.992, 14.234], [5.756, 3.448, 20.555], [4.077, 2.379, 16.618], [8.394, 3.793, 15.176], [10.093, 8.424, 12.032], [5.379, 8.687, 19.825], [2.251, 1.829, 16.785], [2.182, -0.22, 19.257], [9.468, 2.085, 16.967], [5.204, 0.932, 17.131], [4.664, 5.307, 15.497], [8.301, 5.499, 15.873], [4.408, 9.537, 15.457], [0.866, 5.722, 14.172], [8.403, 8.82, 12.868], [7.224, 1.722, 18.608], [4.238, 6.934, 16.118], [6.22, 10.006, 15.605], [5.747, 6.406, 20.99]]}, "run_times": ["melt and quench of 2 cells with the learned potential PET-MAD, 64 runs (172 atoms): 2,566 to 5,999 s each on 4 vCPUs (AMD EPYC, Intel Xeon).", "r²SCAN relaxation, 128 runs (172 atoms): 135 to 1,030 s each on 16 vCPUs (AMD EPYC, Intel Xeon).", "HSE06 single point, 4 runs (172 atoms): 442 to 1,088 s each on 16 vCPUs (AMD EPYC, Intel Xeon)."]}